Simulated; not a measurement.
{"formula": "Rb3MoCl6", "space_group": "P-31c", "property": "relaxed structure and formation energy", "method": {"name": "r²SCAN+U+rVV10 (U = 2.7 eV on Mo)", "program": "dft", "known_error": "On oxides and halides with a U in our tests, it missed measured formation enthalpies by 0.03 eV per atom and volumes by 2% on average. Its competing phases and elements may have used any of our builds. Put on one zero, their energies agreed within 0.13 meV per atom in nine of ten, but about one magnetic run in fifty ended in another state."}, "notes": ["A learned potential took the relaxation's first steps, and DFT finished it. No distortion of lower symmetry was looked for, except any that an order of spins or orbitals brings, so the crystal may be unstable against one.", "The hull is built from a list of measured and predicted phases of these elements, in the same method. Most of those were relaxed by a learned potential and then loosely by DFT, which in a few left the potential's cell as it was.", "The energies of the metals with a U, and of O₂, F₂ and Cl₂, each have a shift that is fitted to measured formation enthalpies.", "A label such as Rb1 counts that element's sites, in the structure's order.", "The formation energy is relative to bcc Rb, Mo's fitted energy and Cl₂'s fitted energy.", "Our list of phases has no other structure of this formula, so none was compared.", "r²SCAN+U+rVV10 can choose the wrong magnetic order, or give one to a crystal that really has none."], "caution": "Some of these results are doubtful; see the notes after them.", "structure": {"cell": {"a": 7.87, "c": 13.1}, "sites": [["Rb", "2a", 0, 0, 0.25], ["Rb", "4f", "1/3", "2/3", 0.5583], ["Mo", "2c", "1/3", "2/3", 0.25], ["Cl", "12i", 0.0809, 0.4056, 0.1396]], "relaxed_in": "r²SCAN+U+rVV10 (U = 2.7 eV on Mo)", "before_relaxation": {"source": "a guess, made by putting other elements into another crystal's structure, and relaxing or resizing it with learned potentials", "space_group": "P-31c", "cell": {"a": 7.816, "c": 13.525}, "sites": [["Rb", "2a", 0, 0, 0.25], ["Rb", "4f", "1/3", "2/3", 0.5528], ["Mo", "2c", "1/3", "2/3", 0.25], ["Cl", "12i", 0.0819, 0.4098, 0.1443]]}}, "values": {"formation_energy_eV_per_atom": -1.882, "energy_above_hull_meV_per_atom": 25, "band_gap_eV": 3.93, "gap_is_direct": false, "least_direct_gap_eV": 3.94, "density_g_per_cm3": 2.67, "volume_Å3_per_atom": 35.13, "magnetic_order": "ferromagnetic", "kind_of_order_is_decided_in_this_method": false, "net_moment_μB_per_formula_unit": 3.0, "dimensions_of_bonding": 3, "is_polar": false, "nearest_neighbours_Å": {"Mo–Cl": 2.49, "Rb–Cl": 3.2}, "neighbours": {"Rb1": "6 Cl at 3.26 Å", "Rb2": "6 Cl (3 at 3.20 and 3 at 3.29 Å)", "Mo": "6 Cl at 2.49 Å [MoCl₆ octahedron]", "Cl": "1 Mo at 2.49 Å and 3 Rb (1 at 3.20, 1 at 3.26 and 1 at 3.29 Å)"}, "lowest_mixture_of_other_formulas": [{"formula": "Rb3Mo2Cl9", "space_group": "P6_3/mmc", "share_of_atoms": 0.7, "formation_energy_eV_per_atom": -1.771, "structure_is_from": "the Materials Project"}, {"formula": "RbCl", "space_group": "Pm-3m", "share_of_atoms": 0.3, "formation_energy_eV_per_atom": -2.226, "structure_is_from": "the Materials Project"}], "energy_above_that_mixture_meV_per_atom": 25}, "notes_on_the_results": {"notes": ["The RbCl in the mixture lies 5 meV per atom below its usual form, which is in space group Fm-3m (COD 9009736).", "The relaxed crystal is itself among the listed phases, one built by analogy with a form of Na₃MoCl₆.", "The magnetic order is undecided, since the lowest states are too close to rank with confidence. The spins lie 7.9 Å or more apart and hardly couple, so they would be paramagnetic at all but the lowest temperatures.", "The gap depends on the order: in r²SCAN+U+rVV10 and on the same k-points, another state, with opposed spins and no net moment, has a gap that is 0.14 eV wider.", "Occupations of the d shells' natural orbitals, out of 1 for each spin, with U = 2.7 eV on Mo: Mo, majority 0.99 × 3, 0.34 × 2 and minority 0.28 × 2, 0.09 × 3.", "The band gap is indirect, from a point near k = (0.56, −0.11, 0.22) to a point near k = (0.67, −0.33, 0.37). At their nearest, the two edges' k-points lie 0.19 Å⁻¹ apart. Both edges of the gap belong to the majority spin. The least direct gap within one spin lies at a point near k = (0.58, −0.27, 0.33). Here k is in the reciprocal axes of the conventional cell.", "The gap in r²SCAN+U+rVV10 may be too narrow, but a U on Mo or W can also open a gap in a crystal that is really a metal."]}, "run_times": {"relaxation_and_ground_state": ["The learned potential PET-MAD, first guess at the structure, which DFT may not use (20 atoms): 13 s on 4 vCPUs (AMD EPYC).", "r²SCAN+U+rVV10 single point, 3 runs (20 atoms, 18 k-points, spin-polarised): from 44 s to 74 s (light settings) on 4 vCPUs (Intel Xeon), summing to 3.0 min.", "r²SCAN+U+rVV10 single point, 5 runs (spin-polarised, light settings): from 9 s (20 atoms, 32 k-points) to 50 s (40 atoms, 16 k-points) on 16 vCPUs (Intel Xeon), summing to 2.3 min.", "r²SCAN+U+rVV10 relaxation, 3 runs (20 atoms, spin-polarised): from 22 s to 48 s (both of those: 75 k-points, 2 steps) on 16 vCPUs (Intel Xeon), summing to 99 s.", "r²SCAN+U+rVV10 single point (20 atoms, 18 k-points, light settings): 65 s on 4 vCPUs (Intel Xeon).", "r²SCAN+U+rVV10 single point with band energies, 3 runs (20 atoms, 75 k-points, spin-polarised): from 26 s (bands at 15 k-points) to 46 s (bands at 34 k-points) on 16 vCPUs (Intel Xeon), summing to 1.8 min.", "Together these used 1.8 vCPU-hours."]}}